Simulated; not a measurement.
{"formula": "CrO(OH)", "space_group": "Pmn2_1", "property": "magnetic ground state among collinear orders", "method": {"name": "r²SCAN+U (U = 1 eV on Cr)", "program": "dft", "known_error": "On oxides and halides with a U in our tests, it told rightly whether a magnet has a net moment or is an antiferromagnet in 158 of 184, missed measured ordered moments by 0.3 μB on average, and gave an order to 10 of 11 that really have none. Its competing phases and elements may have used one too. Put on one zero, their energies agreed within 0.13 meV per atom in nine of ten, but about one magnetic run in fifty ended in another state."}, "notes": ["The moments are spins alone, and a site's is that within a sphere whose radius is about 0.4 of its atom's shortest bond.", "In our tests on oxides, the gap in r²SCAN with a U missed measured ones by 0.5 eV on average, and was about as often too wide as too narrow."], "caution": "Some of these results are doubtful; see the notes after them.", "structure": {"cell": {"a": 2.957, "b": 4.338, "c": 4.88}, "sites": [["Cr", "2a", 0, 0.2344, 0], ["O", "2a", 0, 0.4886, 0.3544], ["O", "2a", 0, 1.0114, 0.65], ["H", "2a", 0, 0.2982, 0.4809]], "relaxed_in": "r²SCAN+U (U = 1 eV on Cr)", "starting_structure": "a measured one from the Crystallography Open Database"}, "values": {"magnetic_order": "antiferromagnetic", "kind_of_order_is_decided_in_this_method": true, "net_moment_μB_per_formula_unit": 0.0, "site_moments_μB": {"Cr": [2.41, -2.41]}, "list_of_orders": [{"order": "spins opposed in half of the Cr–Cr pairs at 2.98 Å, half at 4.32 Å and none at 4.87 Å", "energy_meV_per_magnetic_atom": -0.5}, {"order": "parallel spins", "energy_meV_per_magnetic_atom": 0}, {"order": "the ground state's order (spins opposed in all of the Cr–Cr pairs at 2.98 Å, all at 4.32 Å and none at 4.87 Å)", "energy_meV_per_magnetic_atom": 0.2}, {"order": "spins opposed in all of the Cr–Cr pairs at 2.98 Å, all at 4.32 Å and all at 4.87 Å", "energy_meV_per_magnetic_atom": 0.9}]}, "ground_state": {"method": "r²SCAN+U", "program": "dft", "energy_above_hull_meV_per_atom": 0}, "notes_on_the_results": {"notes": ["By their coarse meshes of k-points, the list's energies can be several meV off.", "Spins are opposed in all of the Cr–Cr pairs at 2.96 Å and in half at 3.50 Å. The spins form alternating (110) layers, 2.4 Å apart.", "This is the lowest state found from 13 collinear starts. The list's distances and energies, per Cr, are from rougher runs with fewer k-points, on the structure relaxed from parallel spins. With the two compared states relaxed and with the full k-points, this state lies 2.8 meV per Cr below parallel spins. The order that is lowest in the list has no final run to set against this one, so the pattern of the opposed spins is in doubt. The list leaves out further states, from +1.6 up."]}}